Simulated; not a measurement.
{"formula": "BiTa7O19", "space_group": "P-6c2", "property": "point defect", "of": {"defect": "F on O's site", "site": ["O", "12l", 0.4209, 0.0875, 0.6537]}, "method": {"name": "r²SCAN supercell at one k-point, searched from several starting structures in PBEsol, corrected for its size, and set against HSE06's band edges", "program": "VASP 6.6.1, with our DFT code for the band edges and the permittivity, and pydefect 0.10.1 for the correction"}, "notes": ["Only the nearest neighbours are listed, so longer bonds may be left out. In such a compound of Bi and Ta, HSE06's gap may be too wide as well as too narrow, and the levels' depths err with it. The edges' error also passes into the formation energies of charged states, and of those with a shallow or localised carrier.", "The remaining notes are on the crystal's structure and ground state.", "With spin–orbit coupling a gap in r²SCAN is usually too narrow, so it needn't be nearer the real one than the gap without."], "caution": "Some of these results are doubtful; see the notes after them.", "structure": {"cell": {"a": 6.226, "c": 20.055}, "sites": [["Bi", "2a", 0, 0, 0], ["Ta", "2c", "1/3", "2/3", 0], ["Ta", "12l", 0.0266, 0.3341, 0.1564], ["O", "4g", 0, 0, 0.134], ["O", "4h", "1/3", "2/3", 0.1669], ["O", "6k", 0.0437, 0.2922, 0.25], ["O", "12l", 0.0991, 0.3832, 0.0571], ["O", "12l", 0.4209, 0.0875, 0.6537]], "relaxed_in": "r²SCAN", "starting_structure": "a measured one from the Crystallography Open Database"}, "values": {"host_band_gap_eV": 4.42, "stable_charges": [1, 0], "further_charges_may_be_stable": true, "transition_levels": [{"charges": "+1/0", "above_valence_band_eV": null, "below_conduction_band_eV": null}], "formation_energy_with_fermi_level_at_valence_band_top_eV": {"+1": -2.62, "0": null}, "formation_energy_with_fermi_level_in_mid_gap_eV": -0.41, "growth_for_these_energies": {"favours_the_defect": "most", "chemical_potentials_from_elements_at_0_K_eV": {"F": -3.63, "O": -2.65}, "in_equilibrium_with": ["elemental Bi", "solid TaO₂F from our own calculations", "solid Ta₃O₇F from the Materials Project"]}}, "ground_state": {"method": "r²SCAN", "program": "our DFT code", "energy_above_hull_meV_per_atom": 0, "magnetic_order": "none"}, "notes_on_the_results": {"notes": ["Charges from +1 to −1 were calculated, in a supercell of 162 atoms whose images lie 10.8 Å apart. There, at one mean-value k-point, away from Γ, VASP relaxed twelve defect structures with PBEsol, and then, with r²SCAN, the best at each charge that the defect held. A relaxation stops, often at its first step in the second functional, once it is predicted to gain under 4 meV more in the first or 8 meV in the second, and that gain is counted. One that runs out of steps may have up to 50 meV left. The size correction (after Kumagai and Oba) uses a static permittivity of 40 to 75 by axis. Of three sites it is on the one that is lowest at a charge of +1, by 0.00 and 0.38 eV in PBEsol. Its other charges were started only there, and on another site its levels may differ. Of the five sites that O has, only three were calculated.", "Aligned by the mean electrostatic potential, HSE06's valence-band top lies 0.55 eV below r²SCAN's, and its conduction-band bottom 0.30 eV above r²SCAN's, whose gap is 3.57 eV with the supercell's settings. These values leave out spin–orbit coupling, which narrows the ground state's gap by 0.31 eV. Unless it is said below, a deep level stays put while those edges move, so its depth changes by that edge's shift.", "The level (+1/0) isn't settled: at a charge of 0, the search for a trapped electron found only one that has at most a quarter of its orbital on any one atom, and whose depth this method can't give. It isn't known whether the defect can turn negative.", "At a charge of +1, it has 2 Ta at 2.11 Å and 4 O at 2.43 to 2.57 Å, where O had 2 Ta at 1.98 Å and 4 O at 2.41 to 2.65 Å.", "At a charge of −1 the extra electrons spread widely from each of the search's usual starting structures that settled in PBEsol, whose conduction band lies too low. So four distorted starting structures were relaxed again at a k-point where that band lies 0.05 eV higher. None gave a settled structure with those electrons localised in the gap. A DX centre isn't ruled out.", "These further numbers aren't settled. A state at a charge of 0 isn't counted, since a carrier might trap itself more deeply. If it is counted, then by r²SCAN's own states, at +1, 0 and −1, (+1/0) lies 0.05 eV below the conduction-band bottom. A carrier in a wide orbital is counted from its band edge there, and moves with it from r²SCAN to HSE06. The energy of an electron in a wide orbital depends on the cell. At its one k-point, the perfect crystal's lowest empty level lies 0.06 eV above the conduction-band bottom. At a charge of 0 the search for a trapped electron found one that is bound by 0.33 eV, but only 14% of it lies on its leading atom. The distortion that traps the electron costs 0.29 eV, so that its light would peak at 3.79 eV.", "These numbers aren't settled, and are only for information. With the Fermi level at the valence-band top, the formation energy came out at 1.78 eV or less at a charge of 0. A bound isn't a run's energy, but that of the next charge with a weakly bound carrier added.", "With the Fermi level at the valence-band top, the formation energy is 6.21 eV at a charge of −1. By these runs that charge is never stable, and in a larger cell the defect may not keep it.", "F₂ and O₂ are taken as no richer than at 1000 K and 1 bar, and all else is at 0 K. With the Fermi level less than 2.62 eV above the valence-band top its energy is below zero, so it would form until it had pushed the Fermi level back.", "The remaining notes are on the crystal's structure and ground state.", "The ground state's band edges weren't searched for again with spin–orbit coupling, so its gap with that may be too wide.", "Without spin–orbit coupling, a wide gap in r²SCAN of an oxide of Bi is typically within about 10% of the measured edge of absorption."], "on_the_method": {"known_error": "Twenty donors' levels were 0.15 eV from measured ones on average, but the seven deeper than 0.1 eV were 0.4 off and the worst 1.4; formation energies were 0.5 eV off for Schottky and Frenkel pairs, nearly all in halides, and a like calculation of neutral oxygen vacancies was 0.8 eV off."}}, "run_times": {"this_property": ["Our DFT code, r²SCAN single point (54 atoms, 32 k-points): 49 s on 4 vCPUs (AMD EPYC).", "Our DFT code, HSE06 single point with band energies (54 atoms, 9 k-points, bands at 1 k-point): 3.2 min on 16 vCPUs (AMD EPYC).", "Our DFT code, r²SCAN single point with band energies (54 atoms, 50 k-points, bands at 4 k-points): 45 s on 4 vCPUs (Intel Xeon 6975P-C).", "Our DFT code, r²SCAN DFPT Γ-point phonons, permittivity and Born charges with their ground state (54 atoms, 32 k-points, further k-points of its own for the field's response): 8.1 min on 16 vCPUs (AMD EPYC).", "pydefect, finite-size charge corrections, 17 runs: 2 to 7 s each on 4 vCPUs (Intel Xeon), summing to 57 s.", "Its runs, timed or not, include those on the perfect crystal, and any on an element, but not those behind its hull of competing phases."]}}